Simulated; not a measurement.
{"material": "In₂Se₃-oct on Sb₂Te₂Se", "family": "stacked monolayers of unlike semiconductors", "design": {"first": "Sb2Te2Se", "second": "In2Se3-oct"}, "what": "The band offsets of one monolayer on another. The barrier for an electron is the second sheet's conduction edge less the first's, and for a hole the first's valence edge less the second's. Where a sheet's two faces are of different elements, the one named last faces the other sheet. A polar sheet's free structure may be given either way up. No sheet's stability was tested. Structures are Cartesian, in Å.", "method": "Each free sheet is relaxed in r²SCAN+rVV10 within its structure type, after a rough relaxation in PBEsol. Its band edges against the vacuum are HSE06's, with r²SCAN's shift by spin–orbit coupling. A slightly strained common cell, relaxed in r²SCAN+rVV10, adds the dipole that joining makes. It stands for a twisted or incommensurate stack, on which the spacing and binding depend. The sheets' mixing of states and screening of each other are left out, as are excitons, and an alloy is one ordered cell. All is in VASP, without spin polarisation.", "check_against_measurements": {"summary": "No barrier for electrons was scored against a measurement in this family. Five between dichalcogenides of Mo, W or Pt were missed by 0.07 eV on average (Baranowski 2017, Li 2021, Catanzaro 2023, Zhao 2024, Zhang 2025). The one that was found for another sheet, from MoS₂ into BN, is converted from two measurements for holes that disagree (Xing 2020, Huberich 2026), and the calculation is 1.3 eV under their mean. The barrier for holes failed its check, mostly through doubtful measurements that it missed by up to 2.8 eV, as from WSe₂ into SnS₂ (Zribi 2019). It was 0.4 to 0.5 eV too small into BN from three dichalcogenides (Ulstrup 2019, Sushko 2020, Magorrian 2022), and 0.4 too large from MoSe₂ into PbI₂ (Xiao 2020). From WS₂ into GaS it is 0.97 eV, against 0.58 for stoichiometric GaS and 0.92 for a sulphur-poor film (Lu 2021). The least change below is a guess from those misses. No binding energy was checked.", "properties": {"barrier for electrons": {"bar": "unchecked", "least_change_taken_as_resolved": "0.6 eV"}}, "failed": {"barrier for holes": "an error in a change of 1.12 eV, against a bar of 0.35 and 1.07 for predicting no change, mostly through three doubtful measurements among nine"}}, "caution": "Some of these results are doubtful; see the notes after them.", "first": {"name": "Sb2Te2Se", "formula": "Sb2Te2Se", "structure_type": "five planes, like Bi₂Te₃", "edges_against_the_facing_vacuum_eV": {"r2SCAN": {"valence": -5.104, "conduction": -4.239}, "HSE06": {"valence": -5.261, "conduction": -4.224}, "HSE06_with_spin_orbit_shift": {"valence": -5.204, "conduction": -4.442}}, "edges_in_this_cell's_zone": ["0.13 Å⁻¹ from Γ", "Γ"], "gap_eV": 0.762, "least_direct_gap_eV": 0.949, "vacuum_rise_from_far_to_facing_side_eV": 0.0, "before_relaxing": {"symbols": ["Te", "Sb", "Se", "Sb", "Te"], "cell": [[4.245, 0.0, 0.0], [-2.1225, 3.676278, 0.0], [0.0, 0.0, 18.845763]], "positions": [[0.0, 0.0, 7.0], [0.0, 2.450852, 8.415], [2.1225, 1.225426, 9.422881], [0.0, 0.0, 10.430763], [0.0, 2.450852, 11.845763]]}, "relaxed": {"symbols": ["Te", "Sb", "Se", "Sb", "Te"], "cell": [[4.186684, 0.0, 0.0], [-2.093342, 3.625775, 0.0], [0.0, 0.0, 21.052656]], "positions": [[0.0, 0.0, 7.0], [0.0, 2.417183, 8.733736], [2.093342, 1.208592, 10.526328], [-0.0, 0.0, 12.31892], [0.0, 2.417183, 14.052656]]}}, "second": {"name": "In2Se3-oct", "formula": "In2Se3", "structure_type": "the polar α form, whose octahedral In is nearer the other sheet for oct, and whose tetrahedral In for tet", "edges_against_the_facing_vacuum_eV": {"r2SCAN": {"valence": -6.705, "conduction": -5.499}, "HSE06": {"valence": -6.989, "conduction": -5.432}, "HSE06_with_spin_orbit_shift": {"valence": -6.934, "conduction": -5.43}}, "edges_in_this_cell's_zone": ["Γ", "Γ"], "gap_eV": 1.504, "least_direct_gap_eV": 1.504, "vacuum_rise_from_far_to_facing_side_eV": 1.433, "before_relaxing": {"symbols": ["Se", "In", "Se", "In", "Se"], "cell": [[4.0348, 0.0, 0.0], [-2.0174, 3.494239, 0.0], [0.0, 0.0, 20.217328]], "positions": [[0.0, 0.0, 7.0], [0.0, 2.329493, 8.199109], [0.0, 2.329493, 10.819109], [2.0174, 1.164746, 12.018218], [0.0, 0.0, 13.217328]]}, "relaxed": {"symbols": ["Se", "In", "Se", "In", "Se"], "cell": [[4.032916, 0.0, 0.0], [-2.016458, 3.492607, 0.0], [0.0, 0.0, 20.744168]], "positions": [[0.0, 0.0, 7.0], [-0.0, 2.328405, 8.237844], [-0.0, 2.328405, 10.748834], [2.016458, 1.164202, 12.42927], [0.0, 0.0, 13.744168]]}}, "alignment": "type II or III, which this method doesn't settle. In the free sheets the conduction edge of In₂Se₃-oct is 0.23 eV below the valence edge of Sb₂Te₂Se, and with the dipole it is 0.60 eV above", "barriers_from_first_into_second_eV": {"electron": -0.159, "hole": 0.902}, "stack": {"principal_strains": [[-0.0182, -0.0182], [0.0192, 0.0192]], "spacing_A": 3.444, "rigid_binding_meV_per_A2": 16.24, "rise_of_second_sheet_by_the_dipole_eV": 0.828, "before_relaxing": {"symbols": ["Te", "Sb", "Se", "Sb", "Te", "Te", "Sb", "Se", "Sb", "Te", "Te", "Sb", "Se", "Sb", "Te", "Te", "Sb", "Se", "Sb", "Te", "Te", "Sb", "Se", "Sb", "Te", "Te", "Sb", "Se", "Sb", "Te", "Te", "Sb", "Se", "Sb", "Te", "Se", "In", "Se", "In", "Se", "Se", "In", "Se", "In", "Se", "Se", "In", "Se", "In", "Se", "Se", "In", "Se", "In", "Se", "Se", "In", "Se", "In", "Se", "Se", "In", "Se", "In", "Se", "Se", "In", "Se", "In", "Se"], "cell": [[10.875412, 0.0, 0.0], [-5.437705, 9.418382, 0.0], [0.0, 0.0, 31.225824]], "positions": [[6.991336, 1.345483, 7.0], [4.660891, 0.896989, 8.733736], [5.437706, 3.13946, 10.526328], [6.991336, 1.345483, 12.31892], [4.660891, 0.896989, 14.052656], [6.214521, 5.381932, 7.0], [3.884076, 4.933438, 8.733736], [4.660891, 7.17591, 10.526328], [6.214521, 5.381932, 12.31892], [3.884076, 4.933438, 14.052656], [3.107261, 2.690966, 7.0], [0.776816, 2.242472, 8.733736], [1.55363, 4.484944, 10.526328], [3.107261, 2.690966, 12.31892], [0.776816, 2.242472, 14.052656], [0.0, 0.0, 7.0], [3.107261, 8.969887, 8.733736], [9.321781, 1.793977, 10.526328], [0.0, 0.0, 12.31892], [3.107261, 8.969887, 14.052656], [2.330446, 6.727415, 7.0], [1e-06, 6.278921, 8.733736], [0.776815, 8.521393, 10.526328], [2.330446, 6.727415, 12.31892], [1e-06, 6.278921, 14.052656], [-0.776815, 4.036449, 7.0], [7.768152, 3.587955, 8.733736], [-2.330445, 5.830427, 10.526328], [-0.776815, 4.036449, 12.31892], [7.768152, 3.587955, 14.052656], [-1.55363, 8.072899, 7.0], [-3.884075, 7.624404, 8.733736], [2.330445, 0.448494, 10.526328], [-1.55363, 8.072899, 12.31892], [-3.884075, 7.624404, 14.052656], [1.863631, 8.242899, 24.225824], [2.640446, 6.000426, 22.98798], [2.640446, 6.000426, 20.47699], [0.31, 6.448921, 18.796554], [1.863631, 8.242899, 17.481656], [4.970891, 5.551932, 24.225824], [5.747706, 3.30946, 22.98798], [5.747706, 3.30946, 20.47699], [3.417261, 3.757955, 18.796554], [4.970891, 5.551932, 17.481656], [8.078151, 2.860966, 24.225824], [8.854966, 0.618494, 22.98798], [8.854966, 0.618494, 20.47699], [6.524521, 1.066989, 18.796554], [8.078151, 2.860966, 17.481656], [-2.020445, 6.897415, 24.225824], [-1.24363, 4.654943, 22.98798], [-1.24363, 4.654943, 20.47699], [7.301336, 5.103438, 18.796554], [-2.020445, 6.897415, 17.481656], [1.086815, 4.206449, 24.225824], [1.86363, 1.963977, 22.98798], [1.86363, 1.963977, 20.47699], [-0.466815, 2.412472, 18.796554], [1.086815, 4.206449, 17.481656], [4.194076, 1.515483, 24.225824], [-0.466814, 8.691393, 22.98798], [-0.466814, 8.691393, 20.47699], [-2.79726, 9.139888, 18.796554], [4.194076, 1.515483, 17.481656], [0.31, 0.17, 24.225824], [6.524522, 7.345909, 22.98798], [6.524522, 7.345909, 20.47699], [4.194076, 7.794404, 18.796554], [0.31, 0.17, 17.481656]]}, "relaxed": {"symbols": ["Te", "Sb", "Se", "Sb", "Te", "Te", "Sb", "Se", "Sb", "Te", "Te", "Sb", "Se", "Sb", "Te", "Te", "Sb", "Se", "Sb", "Te", "Te", "Sb", "Se", "Sb", "Te", "Te", "Sb", "Se", "Sb", "Te", "Te", "Sb", "Se", "Sb", "Te", "Se", "In", "Se", "In", "Se", "Se", "In", "Se", "In", "Se", "Se", "In", "Se", "In", "Se", "Se", "In", "Se", "In", "Se", "Se", "In", "Se", "In", "Se", "Se", "In", "Se", "In", "Se", "Se", "In", "Se", "In", "Se"], "cell": [[10.875412, 0.0, 0.0], [-5.437705, 9.418382, 0.0], [0.0, 0.0, 31.2801]], "positions": [[6.990588, 1.347049, 7.0], [4.655975, 0.898049, 8.76855], [5.435675, 3.137806, 10.579105], [6.991499, 1.34033, 12.403655], [4.673015, 0.88097, 14.162086], [6.210958, 5.379639, 7.001406], [3.888047, 4.936926, 8.766003], [4.654779, 7.17914, 10.564784], [6.216276, 5.385399, 12.416849], [3.869712, 4.919671, 14.180136], [3.107321, 2.689341, 7.001562], [0.776489, 2.236399, 8.767447], [1.554803, 4.484407, 10.5925], [3.099413, 2.696455, 12.414501], [0.773177, 2.234324, 14.196109], [-0.001042, 0.001177, 7.002476], [3.109429, 8.969334, 8.769428], [9.323745, 1.798807, 10.572289], [-0.00103, 7.4e-05, 12.437071], [3.125916, 8.97962, 14.187132], [2.328221, 6.726525, 7.003441], [-0.003385, 6.279824, 8.759297], [0.776953, 8.523332, 10.585829], [2.324115, 6.723251, 12.423471], [0.002739, 6.282502, 14.198226], [-0.778177, 4.038346, 7.003177], [7.767451, 3.585141, 8.767313], [-2.335526, 5.826092, 10.580347], [-0.772033, 4.040198, 12.419215], [7.754532, 3.607991, 14.16292], [-1.551698, 8.071039, 7.002706], [-3.887487, 7.626694, 8.772553], [2.334, 0.443926, 10.564437], [-1.552113, 8.067315, 12.422845], [-3.89246, 7.627059, 14.198157], [1.862689, 8.241892, 24.276574], [2.64193, 6.000733, 23.093319], [2.644168, 6.002046, 20.566303], [0.306354, 6.444125, 18.914822], [1.849031, 8.234502, 17.622457], [4.972374, 5.553731, 24.277078], [5.748639, 3.310956, 23.093888], [5.750886, 3.311922, 20.572813], [3.410417, 3.771348, 18.927124], [4.990332, 5.559972, 17.632534], [8.080447, 2.859608, 24.276295], [8.855513, 0.61601, 23.095365], [8.860353, 0.617066, 20.571557], [6.522695, 1.05743, 18.936178], [8.086625, 2.840649, 17.655851], [-2.019452, 6.897013, 24.277128], [-1.243733, 4.65565, 23.092924], [-1.240411, 4.656085, 20.566639], [7.308316, 5.107242, 18.925461], [-2.017436, 6.897231, 17.610843], [1.087799, 4.207296, 24.275871], [1.861083, 1.963264, 23.09488], [1.864222, 1.962973, 20.569792], [-0.450954, 2.408123, 18.919506], [1.089375, 4.212151, 17.607813], [4.19333, 1.516727, 24.276198], [-0.467841, 8.692727, 23.094039], [-0.46596, 8.691684, 20.569082], [-2.805263, 9.13282, 18.920963], [4.183422, 1.53473, 17.655935], [0.310571, 0.16967, 24.2801], [6.525767, 7.348234, 23.096059], [6.527561, 7.349, 20.570876], [4.193863, 7.800534, 18.916584], [0.30772, 0.16729, 17.60677]]}}, "notes_on_the_results": {"warnings": ["Whatever its alignment is said to be, the junction has next to no gap, by HSE06's or r²SCAN's edges or at the k-points of the strained stack. Electrons can then cross between the sheets, which the stack's coarse k-mesh counts badly, so the dipole, the barriers and the type of alignment are unreliable."]}, "run_times": ["r²SCAN+rVV10 relaxation of a free sheet in VASP, on 8×8 k-points, 2 runs (5 atoms): 721 to 935 s each on 16 vCPUs (AMD EPYC).", "r²SCAN and HSE06 bands of a free sheet in VASP, on 12×12 k-points, 2 runs (5 atoms): 254 to 525 s each on 16 vCPUs (AMD EPYC, Intel Xeon).", "r²SCAN bands of a free sheet with spin–orbit coupling in VASP, on 24×24 k-points, 2 runs (5 atoms): 372 to 746 s each on 16 vCPUs (AMD EPYC).", "r²SCAN+rVV10 search for the stack's spacing in VASP, on 2×2 k-points (70 atoms): 1,159 s on 60 vCPUs (AMD EPYC).", "r²SCAN+rVV10 relaxation of the stack in VASP, on 2×2 k-points (70 atoms): 1,310 s on 60 vCPUs (AMD EPYC).", "r²SCAN+rVV10 energy and dipole of the stack in VASP, on 2×2 k-points (70 atoms): 433 s on 60 vCPUs (AMD EPYC).", "r²SCAN+rVV10 energy and dipole of the stack's lower sheet in VASP, on 2×2 k-points (35 atoms): 242 s on 60 vCPUs (Intel Xeon).", "r²SCAN+rVV10 energy and dipole of the stack's upper sheet in VASP, on 2×2 k-points (35 atoms): 225 s on 60 vCPUs (Intel Xeon)."]}